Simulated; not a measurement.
{"formula": "KPuSn2Cl8", "space_group": "P-1", "property": "band gap", "method": {"name": "HSE06, without phonons or spin–orbit coupling", "program": "dft", "known_error": "We have no test on such magnets, and in our tests on four magnetic dioxides of actinides HSE06 missed the measured gap by 0.3 eV on average."}, "notes": ["The least direct gap is taken within one spin.", "Spin–orbit coupling, which is left out, splits a partly filled f shell, and may change this gap markedly.", "Coordinates of k are in the reciprocal axes of the conventional cell.", "The remaining notes are on the crystal's structure and ground state.", "A partly filled 5f shell has several states in r²SCAN, and a calculation can end in one that is up to 0.1 eV per atom above the lowest, with another gap and another ranking of the magnetic orders.", "r²SCAN puts the filled 5f levels of plutonium too high and the empty ones too low, so the real gap may be much wider than r²SCAN's, as it was by 1.5 to 2 eV in our tests of three dioxides.", "r²SCAN+rVV10 can choose the wrong magnetic order, or give one to a crystal that really has none."], "caution": "The crystal's structure or ground state is in some doubt; see the notes after the results.", "structure": {"cell": {"a": 5.965, "b": 6.706, "c": 9.13, "alpha": 86.59, "beta": 88.27, "gamma": 89.82}, "sites": [["K", "1a", 0, 0, 0], ["Pu", "1b", 0, 0, 0.5], ["Sn", "2i", 0.5302, 0.501, 0.2432], ["Cl", "2i", 0.2185, 0.8183, 0.2778], ["Cl", "2i", 0.2547, 0.3384, 0.4573], ["Cl", "2i", 0.2727, 0.88, 0.7244], ["Cl", "2i", 0.2594, 0.3738, 0.0625]], "relaxed_in": "r²SCAN+rVV10", "starting_structure": "a calculated one from the Alexandria database"}, "values": {"band_gap_eV": 3.32, "gap_type": "indirect", "valence_top_at": "zone-boundary point k = (0, 0, 0.5)", "conduction_bottom_at": "zone-boundary point k = (0.5, 0.5, 0.5)", "least_direct_gap_eV": 3.35, "least_direct_gap_at": "zone-boundary point k = (0, 0, 0.5)", "band_gap_with_spin_orbit_eV": null}, "ground_state": {"method": "r²SCAN+rVV10", "program": "dft", "energy_above_hull_meV_per_atom": 65, "band_gap_eV": 1.09, "band_gap_with_spin_orbit_eV": 0.89, "magnetic_order": "ferromagnetic", "kind_of_order_is_decided_in_this_method": false}, "notes_on_the_results": {"notes": ["Both edges belong to the majority spin.", "HSE06 with spin–orbit coupling isn't set up here for magnets. The change that the coupling makes in r²SCAN+rVV10 would leave a gap of 3.12 eV, but what it does to this partly filled shell there needn't hold in HSE06.", "The remaining notes are on the crystal's structure and ground state.", "The ground state's moments on plutonium are the spins alone, without the orbital moments that spin–orbit coupling brings. The real moments on plutonium, and their order, may be quite different, or they may vanish.", "The magnetic order is undecided, since the lowest states are too close to rank with confidence."]}, "run_times": {"this_property": ["HSE06 single point with band energies, 2 runs (12 atoms, 24 k-points, bands at 4 k-points, spin-polarised): 10 to 14 min each on 16 vCPUs (Intel Xeon).", "PBEsol+U single point, 2 runs (12 atoms, 8 k-points, spin-polarised): 23 to 42 s each on 4 vCPUs (Intel Xeon).", "PBEsol+U search for the lowest filling of the orbitals (12 atoms, 8 k-points, spin-polarised, light settings): 63 s on 4 vCPUs (Intel Xeon).", "Together these used 6.7 vCPU-hours."]}}